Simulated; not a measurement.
{"formula": "La6InBi", "space_group": "P4/mmm", "property": "Bader charges", "method": {"name": "r²SCAN, with Bader's analysis of the density", "program": "our DFT code", "known_error": "In our tests on over 100 crystals, our DFT code's and VASP's mean charges of an element differed by 0.01 e in the median, and by about 0.3 e at most, in perchlorates, where our DFT code's match a calculation with all the electrons."}, "notes": ["A Bader charge is not an oxidation state: in a salt it's usually smaller, and in an alloy it also counts how the atoms share the space.", "Our own script averages the atoms' charges, and gives any maximum of the density on a bond between two like atoms of a non-metal or metalloid to those atoms.", "Electrons between the atoms, as in an electride, count as an atom's unless the density has a maximum there.", "The values leave out spin–orbit coupling."], "caution": "The crystal's structure or ground state is in some doubt; see the notes after the results.", "values": {"mean_charges_e": {"La": 0.58, "In": -1.78, "Bi": -1.68}, "mean_basin_volumes_Å3": {"La": 29.7, "In": 41.1, "Bi": 42.7}}, "structure": {"cell": {"a": 5.085, "c": 10.133}, "sites": [["La", "1a", 0, 0, 0], ["La", "1b", 0, 0, 0.5], ["La", "4i", 0, 0.5, 0.2486], ["In", "1c", 0.5, 0.5, 0], ["Bi", "1d", 0.5, 0.5, 0.5]], "relaxed_in": "r²SCAN", "starting_structure": "a calculated one from the Alexandria database"}, "ground_state": {"method": "r²SCAN", "program": "our DFT code", "energy_above_hull_meV_per_atom": 44, "magnetic_order": "ferromagnetic", "kind_of_order_is_decided_in_this_method": false}, "notes_on_the_results": {"notes": ["The remaining notes are on the crystal's structure and ground state.", "The magnetic order is undecided, since the lowest states are too close to rank with confidence. DFT often gives a metal weak moments that the real one lacks, so this one's may not be real."]}, "run_times": {"this_property": ["Our DFT code, r²SCAN single point with Bader charges (8 atoms, 392 k-points, spin-polarised): 93 s on 4 vCPUs (AMD EPYC)."]}}